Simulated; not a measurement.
{"formula": "Ca3BCNCl2", "space_group": "Pnma", "property": "effective masses", "method": {"name": "r²SCAN without spin–orbit coupling or phonons, as the bare bands' conductivity masses, averaged over each edge's carriers at 300 K", "program": "The DFT code and BoltzTraP2 26.3.1", "known_error": "In our tests against HSE06 with spin–orbit coupling, r²SCAN's mean masses were 8% off for the electrons of 12 semiconductors and 13% off for the holes of nine, which were mostly too light."}, "notes": ["A carrier's mass is the harmonic mean over directions.", "The distance to the next band is the least at one k-point, among the states within 0.1 eV of the edge.", "The remaining notes are on the crystal's structure and ground state.", "The gap in r²SCAN is typically 20 to 30% too narrow, by our tests."], "values": {"electron_mass_mₑ": 0.7, "electron_masses_by_direction_mₑ": {"along b": 0.46, "along a": 0.8, "along c": 1.1}, "electron_density_of_states_mass_mₑ": 0.74, "effective_density_of_conduction_states_at_300_K_per_cm3": 1.6e+19, "conduction_bottom_at": "Γ", "distance_to_the_next_conduction_band_eV": 0.3, "hole_mass_mₑ": 2.3, "hole_masses_by_direction_mₑ": {"along b": 1.0, "along c": 3.9, "along a": 12}, "hole_density_of_states_mass_mₑ": 2.8, "effective_density_of_valence_states_at_300_K_per_cm3": 1.2e+20, "valence_top_at": "Γ", "distance_to_the_next_valence_band_eV": 0.0}, "structure": {"cell": {"a": 13.956, "b": 3.83, "c": 11.129}, "sites": [["Ca", "4c", 0.0978, 0.25, 0.1421], ["Ca", "4c", 0.3087, 0.25, 0.2968], ["Ca", "4c", 0.3647, 0.25, 0.9303], ["B", "4c", 0.2577, 0.25, 0.5971], ["C", "4c", 0.2981, 0.25, 0.7166], ["N", "4c", 0.2258, 0.25, 0.4824], ["Cl", "4c", 0.0593, 0.25, 0.8951], ["Cl", "4c", 0.4864, 0.25, 0.1403]], "relaxed_in": "r²SCAN", "starting_structure": "a calculated one from the Materials Project"}, "ground_state": {"method": "r²SCAN", "program": "dft", "energy_above_hull_meV_per_atom": 0, "magnetic_order": "none"}, "run_times": {"this_property": ["r²SCAN single point with band energies, 6 runs (32 atoms, 20 k-points): from 15 s (bands at 28 k-points) to 70 s (bands at 320 k-points) on 16 vCPUs, summing to 4.0 min.", "BoltzTraP2, band interpolation and Boltzmann transport (32 atoms, 10 bands, 414 irreducible k-points): 12 s on 4 vCPUs (Intel Xeon).", "Together these used 64 vCPU-minutes."]}}